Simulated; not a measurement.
{"formula": "FeGa3", "space_group": "P4_2/mnm", "property": "an insulator's quasiparticle gap, as photoemission measures it", "method": {"name": "G₀W₀, starting from the crystal as relaxed in r²SCAN", "program": "dft", "settings": {"start": "r²SCAN"}, "as_run": ["G₀W₀ from r²SCAN, by the DFT code, on the structure that r²SCAN relaxed in the DFT code, with the screening's full dependence on frequency and without spin–orbit coupling or phonons."], "by_quantity": ["band gap, least direct gap: G₀W₀ from r²SCAN"], "in_general": "One step of many-body perturbation theory corrects a starting functional's band edges for screened exchange and correlation. Excitons, phonons and spin–orbit coupling, which usually lower absorption edges, are left out. Started from r²SCAN it averaged 0.1 eV above 24 simple solids' measured gaps, and started from HSE06 0.3, scattering by 0.2. Those tests extrapolated the basis, where this calculation takes the DFT code's correction for it, and their errors needn't hold where compact d or f levels form a band edge. The DFT code calculates the quasiparticle levels. Our own scripts extrapolate them in k-points, apply the DFT code's correction for the incomplete basis, interpolate the corrections onto the crystal's denser bands, and for heavy atoms may estimate spin–orbit coupling from its effect in r²SCAN."}, "notes": ["G₀W₀ from r²SCAN, by the DFT code, on the structure that r²SCAN relaxed in the DFT code, with the screening's full dependence on frequency and without spin–orbit coupling or phonons."], "caution": "Some of these results are doubtful; see the notes after them.", "structure": {"cell": {"a": 6.185, "c": 6.495}, "sites": [["Fe", "4f", 0.157, 0.157, 0], ["Ga", "4c", 0, 0.5, 0], ["Ga", "8j", 0.3447, 0.3447, 0.2637]], "relaxed_in": "r²SCAN", "starting_structure": "a measured one from the Crystallography Open Database"}, "values": {"band_gap_by_G₀W₀_from_r²SCAN_in_eV": 0.65, "least_direct_gap_by_G₀W₀_from_r²SCAN_in_eV": 0.84, "excess_of_the_least_direct_gap_over_the_band_gap_by_G₀W₀_from_r²SCAN_in_eV": 0.19}, "notes_on_the_results": {"notes": ["Band gap by G₀W₀: 0.65 eV, indirect, from A to a point near k = (0, 0, 0.45). The least direct gap is 0.84 eV, at a point near k = (0, 0, 0.39). Here k is in the reciprocal axes of the conventional cell.", "In r²SCAN, G₀W₀'s two edge states lie 0.63 eV apart. With bare exact exchange in place of r²SCAN's exchange and correlation they would lie 5.4 eV apart, so screening takes back 4.7 eV. The quasiparticles' weights Z are 0.71 at the top and 0.72 at the bottom.", "Convergence: 54 k-points, with the screening and the empty bands cut off at 100 eV, give an unconverged 0.55 eV between the final edge states. Extrapolating the mesh, from 32 and 54 points, changes that by −0.01 eV. The DFT code's own correction for the incomplete basis, taken from two further runs on that finer mesh, one without it and one with it and with the program's own choice of bands and screening cutoff, changes those states' separation by +0.11 eV. An edge lies between the mesh's points, where the correction is interpolated. The numerical error is about ±0.28 eV, mostly from the basis. That error's share from the basis isn't measured for this crystal, but is taken as 40% of the correction, and at least 0.25 eV.", "The compact d levels of Fe converge very slowly with the basis in GW, so where they form a band edge, the gap rests on the DFT code's correction for that basis, and may be off by a few tenths of an eV. If the gap lies between d levels of Fe, it is among the least sure in GW, and two starts can differ by over 0.5 eV. Spin–orbit coupling changes r²SCAN's gap by under 0.02 eV."], "on_the_method": {"caveats": ["The compact d levels of Fe converge very slowly with the basis in GW, so where they form a band edge, the gap rests on the DFT code's correction for that basis, and may be off by a few tenths of an eV.", "An edge lies between the mesh's points, where the correction is interpolated. The numerical error is about ±0.28 eV, mostly from the basis. That error's share from the basis isn't measured for this crystal, but is taken as 40% of the correction, and at least 0.25 eV."], "uncertainty_of_the_calculation": {"band gap": "0.28 eV"}}}, "run_times": {"this_calculation": ["G₀W₀@r²SCAN quasiparticle energies with their ground state, 2 runs (16 atoms, 674 bands, 100 eV screening cutoff): 9.4 min (32 k-points) and 15 min (54 k-points) on 16 vCPUs (AMD EPYC).", "G₀W₀@r²SCAN quasiparticle energies without the basis correction, with their ground state (16 atoms, 54 k-points, 674 bands, 100 eV screening cutoff): 1.9 min on 16 vCPUs (Intel Xeon).", "G₀W₀@r²SCAN quasiparticle energies with the basis correction, with their ground state (16 atoms, 54 k-points, 470 bands, 100 eV screening cutoff): 2.4 min on 16 vCPUs (Intel Xeon).", "r²SCAN single point with band energies, 2 runs (16 atoms, 5×5×5 k-mesh): 21 s (bands at 4 k-points) and 24 s (bands at 13 k-points) on 4 vCPUs (Intel Xeon).", "r²SCAN+SOC single point with band energies (16 atoms, 54 k-points, with a search for the band edges over many further k-points): 4.4 min on 16 vCPUs (AMD EPYC).", "Together these used 8.9 vCPU-hours."]}}